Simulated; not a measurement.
{"formula": "CoSn2", "space_group": "C2/m", "property": "magnetic ground state among collinear orders", "method": {"name": "r²SCAN", "program": "dft", "known_error": "On metals of V to Ni other than oxides and halides in our tests, it told rightly whether a magnet has a net moment or is an antiferromagnet in 82 of 96, made strong magnets' net moments 14% too large on average, and gave moments to 13 of 22 that have no magnetic order. Its competing phases and elements may have used any of our builds. Put on one zero, their energies agreed within 0.13 meV per atom in nine of ten, but about one magnetic run in fifty ended in another state."}, "notes": ["The moments are spins alone, and a site's is that within a sphere whose radius is about 0.4 of its atom's shortest bond.", "The values with spin–orbit coupling rest on a further run, with no atom moved and the spins started along c. All the others leave it out.", "Moments that are too large can reverse the polarisation's sign, as they do in iron.", "r²SCAN puts the magnetic metals Cr, Fe and Co too low in energy beside many of their compounds, so one that has been made can seem unstable, most of all where that element is among its competing phases. r²SCAN puts grey tin, the reference for Sn, about 0.1 eV per atom too far below white tin, the metal (against the real difference in Mehl et al., arXiv:2010.07168). So a metal's formation energy can be about 0.1 eV too high for each Sn atom, as our fit to measured intermetallics also finds, with a wide scatter. That changes its energy above the hull only where elemental Sn is a competing phase.", "In our tests r²SCAN made most magnetic metals' net moments too large, a few by over half. A weak moment can be several times too large, and even a large one may not be real."], "caution": "Some of these results are doubtful; see the notes after them.", "structure": {"cell": {"a": 9.346, "b": 3.946, "c": 7.422, "beta": 121.78}, "sites": [["Co", "4i", 0.1373, 0, 0.167], ["Sn", "4i", 0.1773, 0, 0.5764], ["Sn", "4i", 0.4054, 0, 0.1147]], "relaxed_in": "r²SCAN", "starting_structure": "a calculated one from the Alexandria database"}, "values": {"magnetic_order": "ferromagnetic", "kind_of_order_is_decided_in_this_method": true, "net_moment_μB_per_formula_unit": 0.91, "magnetisation_T": 0.18, "site_moments_μB": {"Co": 1.12}, "spin_polarisation_at_fermi_level_percent": -11, "with_spin_orbit": {"sizes_of_spin_moments_μB": {"Co": 1.11}, "net_spin_moment_μB_per_formula_unit": 0.88}, "without_it_on_the_same_k_points": {"sizes_of_spin_moments_μB": {"Co": 1.11}, "net_spin_moment_μB_per_formula_unit": 0.88}, "list_of_orders": [{"order": "parallel spins", "energy_meV_per_magnetic_atom": 0}, {"order": "spins opposed in none of the Co–Co pairs at 2.48 Å, none at 3.93 Å, none at 4.47 Å, half at 4.65 Å and all at 5.90 Å", "energy_meV_per_magnetic_atom": 12.3}, {"order": "spins opposed in none of the Co–Co pairs at 2.48 Å, all at 3.93 Å, half at 4.47 Å, 3/4 at 4.65 Å and all at 5.90 Å", "energy_meV_per_magnetic_atom": 22}, {"order": "spins opposed in none of the Co–Co pairs at 2.48 Å, half at 3.93 Å, 1/4 at 4.47 Å, 3/8 at 4.65 Å and none at 5.90 Å", "energy_meV_per_magnetic_atom": 24}, {"order": "spins opposed in all of the Co–Co pairs at 2.48 Å, all at 3.93 Å, half at 4.47 Å, 1/4 at 4.65 Å and all at 5.90 Å", "energy_meV_per_magnetic_atom": 62}]}, "ground_state": {"method": "r²SCAN", "program": "dft", "energy_above_hull_meV_per_atom": 144}, "notes_on_the_results": {"notes": ["By their coarse meshes of k-points, the list's energies can be several meV off.", "The polarisation is averaged over about 0.1 eV, and is negative since it favours the minority spin.", "Another structure of this formula, one built by analogy with a form of IrSn₂, in space group Fm-3m, lies 86 meV per atom below the crystal.", "Another structure of this formula, a measured one (COD 1524261) in space group I4/mcm, lies 30 meV per atom below the crystal.", "This is the lowest state found from 14 collinear starts. The list's distances and energies, per Co, are from rougher runs with fewer k-points, on the structure relaxed from parallel spins. With the two compared states relaxed and with the full k-points, the best other state lies 9.8 meV per Co higher. The list leaves out further states, from +28 up."]}}